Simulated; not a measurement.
{"capacitor": "A film of wurtzite Ga₀.₆₇Sc₀.₃₃N (0001), 8 cation planes thick, at the polar bulk's lattice, between Au(111) electrodes", "model": "It's a periodic stack at 0 K, which starts as one domain with abrupt, coherent interfaces, though the search may move their outermost anions. One slab of the electrode joins the film's top to the next image's bottom, which shorts the capacitor. The cell's area is 28.4 Å², each plane has 3 of the film's cations, and the electrodes are strained onto it. The alloy is one ordered arrangement, with the same composition in every layer, and its rarer cations in zigzag chains of neighbours across the film, so its gap can differ from a random alloy's. Unless a change is named, the film starts stoichiometric, in whole bilayers. Polarisation is counted from the flat, layered form's, so it points to the metal-polar face.", "method": "Plane-wave PAW DFT in VASP 6.6.1 at 520 eV, with 5 irreducible k-points, Gaussian smearing of 0.15 eV and no spin. For each face the learned potential PET-MAD proposed structures, from a basin-hopping search of the registry and the outermost atoms' places, at one orientation of the electrode. Where it found several low ones, they were ranked by three DFT steps each, in a film of 6 cation planes whose middle was held as in the bulk. The whole stack's atoms and its third cell vector were then relaxed in r²SCAN+rVV10, with PET-MAD proposing the steps. Every other method is a single point on that structure. A barrier is the distance from the Fermi level to the film's band edge, extrapolated to its outermost cations along the straight line of the electrostatic potential at its middle's atoms, whose slope is the field. In a polar (001) fluorite that line is fitted with a tail from each face, which falls to 31% a plane, so its field is the one that the middle would have without the faces' distortions. r²SCAN+rVV10's edges are those of a crystal that repeats the film's middle, on a Γ-centred mesh and without spin–orbit coupling. Each other method's edges are those, moved by its difference from r²SCAN+rVV10 in the bulk. r²SCAN+rVV10, PBEsol, LDA and RPBE, whose gaps are too small, are each self-consistent in the whole stack. The values with HSE06's edges keep r²SCAN+rVV10's potential and Fermi level in the stack. The polarisation is the Berry phase of the crystal that repeats the middle, and the displacement field adds the electrons' response to the film's field, by PBEsol's optical permittivity. A layer's offset is null where it lacks a fifth or more of the bulk's anions. A contact is a pair within 1.2 times the sum of its covalent radii, and isn't a bond where anions lie between two metals.", "known_errors": "These ideal interfaces miss our marks against measured ones, which are rough, oxidised and full of defects. Our 52 barriers with HSE06's edges are a mean of 0.6 eV (28%) off, counting three that we couldn't calculate as wholly wrong, and their changes between electrodes 0.47 eV (94%), with 71% of signs right. In GaN the Fermi level always came out too near the valence band, by up to 1.2 eV. In our own tests, HSE06 in the whole stack differed from its edges alone by a mean of 0.15 eV, and by up to 0.7 (25%). An electrode twice as thick moved two stacks' barriers by up to 0.07 eV (3%), and Quantum ESPRESSO matched VASP's PBEsol barriers to a mean of 0.01 eV (under 1%). The barriers' changes on switching also miss our mark. Eight are a mean of 0.7 eV (130%) from measured ones, which is worse than guessing no change. SrRuO₃'s screening length on BaTiO₃ is 2.1 and 3.4 times two measured ones. An electrode twice as thick moved two stacks' changes by 0.05 eV (14 and 10%). Faces of nearly the same energy can have very different barriers, and the search can miss a lower one. Between HfO₂, Hf₀.₅Zr₀.₅O₂ and ZrO₂ on one electrode, beyond the usual shift between those films, 30% of the barriers differed by over 0.25 eV (14% of their mean), and the worst by 2.5 eV, which can reverse the change on switching. So such a difference may come from the face that was found, and not from the film or electrode.", "numerical_checks": "The relaxation took 21 DFT points, and left a largest force of 0.027 eV/Å. A single point with spin ended with no moment over 0.05 µB. A finer k-mesh moves PBEsol's barriers by up to 0.060 eV (2.0% of its gap), and the voltage across the film from -0.492 to -0.505 V (by 3%).", "the_film's_bulk": {"lattice": "stress-free", "atoms_in_its_cell": 12, "that_cell's_r²SCAN+rVV10_edges_A": [5.725, 5.725, 5.174], "angles_deg": [90.0, 90.0, 120.0], "gaps_eV": {"r²SCAN+rVV10": 3.49, "PBEsol": 3.05, "LDA": 3.09, "RPBE": 3.19, "HSE06": 4.32}, "the_polar_phase's_r²SCAN+rVV10_polarisation_across_the_film_uC_per_cm2": 114.9, "its_PBEsol_optical_permittivity": 6.32}, "the_electrodes": {"crystal": "fcc Au", "face": "Au(111)", "r²SCAN+rVV10_bulk_a_b_c_A": [4.112, 4.112, 4.112], "principal_strains_to_fit_the_film_percent": [-1.6, -1.6], "atomic_planes": 5, "atoms_in_its_first_plane": {"Au": 4}}, "on_switching": {"about": "The downward state is the upward one inverted. Each polarity has its own lowest interfaces, so these include any change in their bonding or registry, which a real electrode may not follow. The effective screening length is ε₀ times the barrier's change over the displacement field's, and is negative where that bonding outweighs the imperfect screening.", "either_electrode": {"electron_barrier_with_the_polarisation_pointing_away_less_towards_it_eV": {"r²SCAN+rVV10": 0.55, "PBEsol": 0.49, "LDA": 0.5, "RPBE": 0.52, "the_methods_agree_in_sign": "yes", "PBEsol_on_a_finer_k-mesh": 0.5}, "r²SCAN+rVV10_effective_screening_length_A": 0.022}}, "polarised_upwards": {"outcome": "It stays polar, with 97% of the bulk's polarisation across its middle.", "between_the_outermost_cation_planes_A": 18.1, "barriers_at_the_bottom_and_top_eV": {"HSE06's edges on r²SCAN+rVV10's line-up": {"for_electrons": [2.67, 2.12], "for_holes": [1.61, 2.17]}, "r²SCAN+rVV10": {"for_electrons": [2.34, 1.79], "for_holes": [1.11, 1.66]}, "PBEsol": {"for_electrons": [2.02, 1.53], "for_holes": [0.99, 1.49]}, "LDA": {"for_electrons": [2.07, 1.57], "for_holes": [0.99, 1.49]}, "RPBE": {"for_electrons": [2.13, 1.61], "for_holes": [1.02, 1.54]}, "PBEsol_on_a_finer_k-mesh": {"for_electrons": [1.97, 1.47], "for_holes": [1.04, 1.55]}}, "upward_field_in_the_film_MV_per_cm": {"r²SCAN+rVV10": -3.1, "PBEsol": -2.7, "LDA": -2.8, "RPBE": -2.9}, "r²SCAN+rVV10_in_the_middle": {"upward_polarisation_of_its_structure_at_no_field_uC_per_cm2": 112.0, "upward_displacement_field_uC_per_cm2": 110.3, "strain_across_the_film_percent": -0.3}, "r²SCAN+rVV10_cation_planes_from_the_bottom": {"height_A": [0.0, 2.59, 5.17, 7.75, 10.33, 12.9, 15.46, 18.1], "cations'_offset_above_their_layer's_anions_A": [0.54, 0.56, 0.57, 0.56, 0.56, 0.56, 0.55, 0.62], "that_offset_in_the_bulk_A": [0.58, 0.58, 0.58, 0.58, 0.58, 0.58, 0.58, 0.58], "states_at_the_Fermi_level_per_eV_and_cation": [0.014, 0.0033, 0.00037, 5.7e-05, 9.2e-05, 0.00054, 0.0064, 0.031], "cations'_mean_Bader_charge_e": [1.7, 1.7, 1.7, 1.7, 1.7, 1.7, 1.7, 1.59]}, "r²SCAN+rVV10_interfaces": {"bottom": {"outermost_cations_to_the_electrode's_first_plane_A": 2.76, "that_plane's_buckling_A": 0.33, "outermost_non-metals'_heights_beyond_those_cations_A": {"N": [0.41, 0.59, 0.6]}, "contacts_from_the_film_to_the_electrode": [{"pair": "N–Au", "per_nm2": 10.6, "shortest_and_mean_A": [2.2, 2.25]}, {"pair": "Sc–Au", "per_nm2": 3.5, "shortest_and_mean_A": [2.87, 2.87]}], "Bader_charge_of_the_electrode's_nearer_half_e_per_nm2": 1.42, "outermost_non-metals'_mean_Bader_charges_e": {"N": -1.47}, "search": "PET-MAD relaxed 192 structures, and DFT tried 4. In J/m² over the chosen one they had 0.00, 0.00, 0.06, 0.21 in r²SCAN+rVV10, roughly, and -0.00, 0.00, 0.04, 0.22 on PET-MAD."}, "top": {"outermost_cations_to_the_electrode's_first_plane_A": 2.47, "that_plane's_buckling_A": 0.06, "outermost_non-metals'_heights_beyond_those_cations_A": {"N": [-0.64, -0.62, -0.61]}, "contacts_from_the_film_to_the_electrode": [{"pair": "Ga–Au", "per_nm2": 14.1, "shortest_and_mean_A": [2.54, 2.83]}, {"pair": "Sc–Au", "per_nm2": 10.6, "shortest_and_mean_A": [2.89, 2.97]}], "Bader_charge_of_the_electrode's_nearer_half_e_per_nm2": -3.42, "outermost_non-metals'_mean_Bader_charges_e": {"N": -1.64}, "search": "PET-MAD relaxed 192 structures, and DFT tried 2. In J/m² over the chosen one they had 0.00, 0.11 in r²SCAN+rVV10, roughly, and 0.00, 0.16 on PET-MAD."}}, "r²SCAN+rVV10_structure": {"formula": "N24Sc8Ga16Au20", "cell_A": [[5.725, 0.0, 0.0], [-2.862, 4.958, 0.0], [-1.023, -1.857, 33.082]], "atoms_x_y_z_A": "Au 4.40 0.80 -5.21; Au 1.59 0.85 -5.20; Au 3.03 3.27 -5.20; Au 0.15 3.30 -5.09; Au 0.11 0.06 -2.96; Au -1.30 2.39 -2.72; Au 1.57 2.66 -2.71; Au 2.81 0.04 -2.64; N -0.96 1.79 -0.60; N 1.91 3.18 -0.59; N 2.11 0.01 -0.41; Sc 0.03 0.01 -0.09; Ga 0.09 3.28 0.05; Ga 2.95 1.69 0.05; N 0.15 3.20 2.00; N 3.02 1.76 2.01; N 5.72 0.00 2.06; Sc 2.03 0.00 2.54; Ga -0.87 1.68 2.61; Ga 1.99 3.28 2.61; N 1.92 3.21 4.56; N -0.94 1.75 4.57; N -0.79 4.96 4.68; Sc -2.83 4.96 5.14; Ga 0.08 3.27 5.18; Ga 2.95 1.68 5.18; N 0.15 3.20 7.14; N 3.01 1.75 7.14; N 2.86 4.95 7.27; Sc -0.82 4.95 7.72; Ga -0.88 1.68 7.76; Ga 1.99 3.27 7.76; N -0.94 1.74 9.71; N 1.92 3.20 9.71; N -0.80 4.95 9.86; Sc -2.84 4.95 10.30; Ga 0.08 3.26 10.34; Ga 2.95 1.68 10.34; N 0.16 3.18 12.29; N 3.02 1.75 12.29; N 2.86 4.95 12.45; Sc -0.80 4.95 12.83; Ga -0.88 1.68 12.93; Ga 1.98 3.25 12.93; N 1.91 3.18 14.87; N -0.95 1.76 14.89; N -0.76 4.95 14.95; Sc -2.82 4.94 15.35; Ga 0.09 3.28 15.51; Ga 2.93 1.67 15.51; N 2.85 4.94 17.46; N 0.14 3.22 17.48; N 2.98 1.74 17.48; Ga -0.87 1.64 18.02; Sc -0.88 4.95 18.11; Ga 2.00 3.31 18.15; Au 0.57 3.96 20.55; Au 3.41 3.92 20.55; Au 4.85 1.48 20.56; Au 1.97 1.46 20.60; Au -0.87 3.12 23.05; Au 3.43 0.64 23.06; Au 0.55 0.63 23.07; Au 1.99 3.11 23.08; Au -0.87 4.76 25.45; Au 3.44 2.28 25.49; Au 1.99 4.76 25.49; Au 0.56 2.27 25.49"}}, "run_times": ["r²SCAN+rVV10 relaxation of the film's bulk crystal in VASP (12 atoms): 2,626 s on 32 vCPUs (AMD EPYC).", "r²SCAN+rVV10, PBEsol, LDA, RPBE, TASK band edges of the film's bulk crystal in VASP (12 atoms): 239 s on 32 vCPUs (AMD EPYC).", "HSE06 band edges of the film's bulk crystal in VASP (12 atoms): 3,749 s on 32 vCPUs (AMD EPYC).", "r²SCAN+rVV10 Berry phases and PBEsol optical permittivity of the film's bulk crystal in VASP (12 atoms): 886 s on 32 vCPUs (AMD EPYC).", "r²SCAN+rVV10 relaxation of an electrode's bulk crystal in VASP (4 atoms): 206 s on 16 vCPUs (AMD EPYC).", "search for an interface's structure with the learned potential PET-MAD, 2 runs (44 atoms): 285 to 295 s each on 32 vCPUs (AMD EPYC).", "first relaxation of a capacitor with the learned potential PET-MAD, 6 runs (56 to 68 atoms): 12 to 15 s each on 8 vCPUs (AMD EPYC).", "r²SCAN+rVV10 relaxation of a capacitor in VASP, with steps from PET-MAD, 7 runs (56 to 68 atoms): 1,338 to 3,100 s each on 32 vCPUs (AMD EPYC, Intel Xeon).", "r²SCAN+rVV10 single point of a capacitor in VASP, with Bader charges by critic2 (68 atoms): 443 s on 32 vCPUs (AMD EPYC).", "PBEsol, LDA, RPBE single points of a capacitor in VASP (68 atoms): 792 s on 32 vCPUs (AMD EPYC).", "PBEsol single point of a capacitor in VASP (68 atoms): 731 s on 32 vCPUs (Intel Xeon).", "r²SCAN+rVV10 single point of a capacitor with spin in VASP (68 atoms): 1,334 s on 32 vCPUs (AMD EPYC).", "r²SCAN+rVV10 band edges and Berry phase of a crystal that repeats the film's middle in VASP (12 atoms): 107 s on 32 vCPUs (AMD EPYC)."]}